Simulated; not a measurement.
{"material": "amorphous Al₀.₇La₀.₃O₁.₅ on 4H-SiC", "family": "amorphous insulators on GaN and silicon carbide", "design": {"channel": "4H-SiC", "host": "Al", "guest": "La", "share": 0.3, "nitrogen": 0}, "what": "one periodic stack of amorphous Al₀.₇La₀.₃O₁.₅ and 4H-SiC(0001), with two interfaces", "formula": "Al28La12C120H24O72Si120", "method": "Quenched from the melt with the learned potential PET-MAD, and partly relaxed in r²SCAN with the channel's inner planes held. The barriers use this stack's line-up, HSE06 edges for the channel, and dielectric-dependent PBE0 edges for the vibrating glass. The channel is two mirrored halves, whose backs are capped with hydrogen and face each other across a gap.", "check_against_measurements": {"summary": "Barriers for holes were compared with 18 photoemission values from three groups, mostly of simple oxides on GaN. A change of insulator within one group's values was 0.63 eV off, against 1.03 eV for predicting no change, but among the metal oxides alone it was hardly better than predicting no change. Barriers for electrons failed the same check (1.6 eV off, no better than no change), and oxynitrides, the interface's own dipole and the other properties are unchecked.", "properties": {"barrier for holes": {"bar": "missed, with an error in a change of 0.63 eV, where 0.5 was allowed and predicting no change gives 1.03", "least_change_taken_as_resolved": "0.65 eV"}}, "failed": {"barrier for electrons": "an error in a change of 1.63 eV, against a bar of 0.50 and 1.60 for predicting no change"}}, "known_limit": "Against 12 measured cases on GaN and SiC, ten of this method's conduction edges were within about 0.8 eV, as often high as low. MgO's was about 3 eV too low, and that of an oxide of Al and Ti 1.5 eV too high. So a change in the barrier for electrons between insulators was no better than predicting none.", "caveats": ["By our own rule, a cell is partly crystallised if its cations' strongest Bragg peak is over half a perfect crystal's. Glassy ones have 0.15 to 0.4 of it, and some lie between.", "The hybrid's gaps of these glasses can miss those of real films by about 2 eV either way. Silica's is 9.9 eV against a measured 8.9 (Afanas'ev and Stesmans, 2000), and MgO's barriers on GaN are 2.3 eV for holes and 0.1 for electrons, against a measured 1.2 and 2.8 (Supardan and colleagues, 2019)."], "against_photoemission": "This very pair wasn't compared. In the check's Al₂O₃ on 4H-SiC, the insulator's conduction edge over the channel's valence edge is 0.82 eV below one group's measured value, and the barrier for holes is 0.71 eV above one group's measured value. This design may miss by another amount.", "quench_ps": 13.8, "partly_crystallised": false, "strongest_bragg_peak_of_the_cations": 0.3, "barriers_ev": {"electrons": 0.521, "holes": 2.827}, "r2scan_gap_at_one_k_point_ev": 2.822, "largest_force_left_ev_angstrom": 0.125, "structure_from_learned_potential": {"lattice_angstrom": [[9.228, 5.328, 0.0], [-9.228, 5.328, 0.0], [0.0, 0.0, 44.464]], "sites_fractional": [["Si", 0.0033, 0.5091, 0.6181], ["Si", 0.1696, 0.8388, 0.613], ["Si", 0.9972, 0.9976, 0.6172], ["Si", 0.1643, 0.336, 0.6173], ["Si", 0.3322, 0.6717, 0.6162], ["Si", 0.3326, 0.172, 0.6164], ["Si", 0.4974, 0.5015, 0.6171], ["Si", 0.6613, 0.8354, 0.6157], ["Si", 0.5018, 0.0055, 0.615], ["Si", 0.6626, 0.3326, 0.6179], ["Si", 0.8288, 0.6732, 0.6157], ["Si", 0.8325, 0.1711, 0.6163], ["C", 0.1673, 0.67, 0.6014], ["C", 0.3357, 0.0074, 0.6015], ["C", 0.1626, 0.1665, 0.6031], ["C", 0.3317, 0.5034, 0.6028], ["C", 0.4983, 0.8363, 0.6016], ["C", 0.4994, 0.3363, 0.6023], ["C", 0.6618, 0.669, 0.602], ["C", 0.8325, 0.0009, 0.6032], ["C", 0.6672, 0.1711, 0.6017], ["C", 0.8317, 0.5035, 0.6044], ["C", 0.999, 0.8352, 0.6015], ["C", 0.0, 0.3394, 0.6033], ["Si", 0.1666, 0.6663, 0.5593], ["Si", 0.3342, 0.0021, 0.5592], ["Si", 0.1656, 0.1663, 0.5601], ["Si", 0.333, 0.5006, 0.5601], ["Si", 0.4997, 0.8334, 0.5593], ["Si", 0.5, 0.3337, 0.5599], ["Si", 0.6653, 0.6666, 0.5596], ["Si", 0.8335, 0.0001, 0.56], ["Si", 0.6668, 0.1678, 0.5596], ["Si", 0.8329, 0.5002, 0.5606], ["Si", 0.9995, 0.8337, 0.5592], ["Si", 0.0002, 0.3349, 0.5603], ["C", 0.1667, 0.5, 0.5457], ["C", 0.3333, 0.8333, 0.5457], ["C", 0.1667, 1.0, 0.5457], ["C", 0.3333, 0.3333, 0.5457], ["C", 0.5, 0.6667, 0.5457], ["C", 0.5, 0.1667, 0.5457], ["C", 0.6667, 0.5, 0.5457], ["C", 0.8333, 0.8333, 0.5457], ["C", 0.6667, 1.0, 0.5457], ["C", 0.8333, 0.3333, 0.5457], ["C", 0.0, 0.6667, 0.5457], ["C", 0.0, 0.1667, 0.5457], ["Si", 0.1667, 0.5, 0.5031], ["Si", 0.3333, 0.8333, 0.5031], ["Si", 0.1667, 1.0, 0.5031], ["Si", 0.3333, 0.3333, 0.5031], ["Si", 0.5, 0.6667, 0.5031], ["Si", 0.5, 0.1667, 0.5031], ["Si", 0.6667, 0.5, 0.5031], ["Si", 0.8333, 0.8333, 0.5031], ["Si", 0.6667, 1.0, 0.5031], ["Si", 0.8333, 0.3333, 0.5031], ["Si", 0.0, 0.6667, 0.5031], ["Si", 0.0, 0.1667, 0.5031], ["C", 0.1667, 0.6667, 0.4889], ["C", 0.3333, 0.0, 0.4889], ["C", 0.1667, 0.1667, 0.4889], ["C", 0.3333, 0.5, 0.4889], ["C", 0.5, 0.8333, 0.4889], ["C", 0.5, 0.3333, 0.4889], ["C", 0.6667, 0.6667, 0.4889], ["C", 0.8333, 0.0, 0.4889], ["C", 0.6667, 0.1667, 0.4889], ["C", 0.8333, 0.5, 0.4889], ["C", 0.0, 0.8333, 0.4889], ["C", 0.0, 0.3333, 0.4889], ["Si", 0.1667, 0.6667, 0.4464], ["Si", 0.3333, 0.0, 0.4464], ["Si", 0.1667, 0.1667, 0.4464], ["Si", 0.3333, 0.5, 0.4464], ["Si", 0.5, 0.8333, 0.4464], ["Si", 0.5, 0.3333, 0.4464], ["Si", 0.6667, 0.6667, 0.4464], ["Si", 0.8333, 0.0, 0.4464], ["Si", 0.6667, 0.1667, 0.4464], ["Si", 0.8333, 0.5, 0.4464], ["Si", 0.0, 0.8333, 0.4464], ["Si", 0.0, 0.3333, 0.4464], ["C", 1.0, 0.5, 0.4324], ["C", 0.1667, 0.8333, 0.4324], ["C", 0.0, 0.0, 0.4324], ["C", 0.1667, 0.3333, 0.4324], ["C", 0.3333, 0.6667, 0.4324], ["C", 0.3333, 0.1667, 0.4324], ["C", 0.5, 0.5, 0.4324], ["C", 0.6667, 0.8333, 0.4324], ["C", 0.5, 1.0, 0.4324], ["C", 0.6667, 0.3333, 0.4324], ["C", 0.8333, 0.6667, 0.4324], ["C", 0.8333, 0.1667, 0.4324], ["Si", 1.0, 0.5, 0.3898], ["Si", 0.1667, 0.8333, 0.3898], ["Si", 0.0, 0.0, 0.3898], ["Si", 0.1667, 0.3333, 0.3898], ["Si", 0.3333, 0.6667, 0.3898], ["Si", 0.3333, 0.1667, 0.3898], ["Si", 0.5, 0.5, 0.3898], ["Si", 0.6667, 0.8333, 0.3898], ["Si", 0.5, 1.0, 0.3898], ["Si", 0.6667, 0.3333, 0.3898], ["Si", 0.8333, 0.6667, 0.3898], ["Si", 0.8333, 0.1667, 0.3898], ["C", 0.1667, 0.6667, 0.3756], ["C", 0.3333, 0.0, 0.3756], ["C", 0.1667, 0.1667, 0.3756], ["C", 0.3333, 0.5, 0.3756], ["C", 0.5, 0.8333, 0.3756], ["C", 0.5, 0.3333, 0.3756], ["C", 0.6667, 0.6667, 0.3756], ["C", 0.8333, 0.0, 0.3756], ["C", 0.6667, 0.1667, 0.3756], ["C", 0.8333, 0.5, 0.3756], ["C", 0.0, 0.8333, 0.3756], ["C", 0.0, 0.3333, 0.3756], ["H", 0.1667, 0.6667, 0.3516], ["H", 0.3333, 0.0, 0.3516], ["H", 0.1667, 0.1667, 0.3516], ["H", 0.3333, 0.5, 0.3516], ["H", 0.5, 0.8333, 0.3516], ["H", 0.5, 0.3333, 0.3516], ["H", 0.6667, 0.6667, 0.3516], ["H", 0.8333, 0.0, 0.3516], ["H", 0.6667, 0.1667, 0.3516], ["H", 0.8333, 0.5, 0.3516], ["H", 0.0, 0.8333, 0.3516], ["H", 0.0, 0.3333, 0.3516], ["Si", 0.0034, 0.4995, 0.9997], ["Si", 0.1685, 0.8352, 0.9982], ["Si", 0.9994, 0.9993, 0.0009], ["Si", 0.168, 0.3347, 0.0025], ["Si", 0.3355, 0.6708, 0.9992], ["Si", 0.3338, 0.1706, 0.9985], ["Si", 0.4973, 0.5056, 0.0016], ["Si", 0.6738, 0.8396, 0.9984], ["Si", 0.5062, 0.0068, 0.9983], ["Si", 0.6701, 0.332, 0.9999], ["Si", 0.8248, 0.6584, 0.9994], ["Si", 0.8381, 0.1703, 0.0021], ["C", 0.1685, 0.6702, 0.0134], ["C", 0.3359, 0.0036, 0.0123], ["C", 0.1679, 0.1665, 0.0143], ["C", 0.3316, 0.5029, 0.0155], ["C", 0.5037, 0.8381, 0.0124], ["C", 0.5022, 0.3363, 0.0128], ["C", 0.6662, 0.6696, 0.0142], ["C", 0.8366, 0.003, 0.0149], ["C", 0.6695, 0.1679, 0.0147], ["C", 0.8345, 0.4986, 0.0139], ["C", 0.9974, 0.8298, 0.0126], ["C", 0.0028, 0.3348, 0.0156], ["Si", 0.167, 0.6676, 0.0561], ["Si", 0.3338, 0.0005, 0.0558], ["Si", 0.167, 0.1664, 0.0569], ["Si", 0.3329, 0.5009, 0.0573], ["Si", 0.5007, 0.8344, 0.0557], ["Si", 0.5004, 0.3335, 0.0562], ["Si", 0.6668, 0.6676, 0.0566], ["Si", 0.8337, 0.0002, 0.057], ["Si", 0.6668, 0.1666, 0.0569], ["Si", 0.8335, 0.4997, 0.0565], ["Si", 0.9994, 0.8321, 0.056], ["Si", 0.0005, 0.3337, 0.0574], ["C", 0.1667, 0.5, 0.0707], ["C", 0.3333, 0.8333, 0.0707], ["C", 0.1667, 1.0, 0.0707], ["C", 0.3333, 0.3333, 0.0707], ["C", 0.5, 0.6667, 0.0707], ["C", 0.5, 0.1667, 0.0707], ["C", 0.6667, 0.5, 0.0707], ["C", 0.8333, 0.8333, 0.0707], ["C", 0.6667, 1.0, 0.0707], ["C", 0.8333, 0.3333, 0.0707], ["C", 0.0, 0.6667, 0.0707], ["C", 0.0, 0.1667, 0.0707], ["Si", 0.1667, 0.5, 0.1133], ["Si", 0.3333, 0.8333, 0.1133], ["Si", 0.1667, 1.0, 0.1133], ["Si", 0.3333, 0.3333, 0.1133], ["Si", 0.5, 0.6667, 0.1133], ["Si", 0.5, 0.1667, 0.1133], ["Si", 0.6667, 0.5, 0.1133], ["Si", 0.8333, 0.8333, 0.1133], ["Si", 0.6667, 1.0, 0.1133], ["Si", 0.8333, 0.3333, 0.1133], ["Si", 0.0, 0.6667, 0.1133], ["Si", 0.0, 0.1667, 0.1133], ["C", 0.1667, 0.6667, 0.1274], ["C", 0.3333, 0.0, 0.1274], ["C", 0.1667, 0.1667, 0.1274], ["C", 0.3333, 0.5, 0.1274], ["C", 0.5, 0.8333, 0.1274], ["C", 0.5, 0.3333, 0.1274], ["C", 0.6667, 0.6667, 0.1274], ["C", 0.8333, 0.0, 0.1274], ["C", 0.6667, 0.1667, 0.1274], ["C", 0.8333, 0.5, 0.1274], ["C", 0.0, 0.8333, 0.1274], ["C", 0.0, 0.3333, 0.1274], ["Si", 0.1667, 0.6667, 0.1699], ["Si", 0.3333, 0.0, 0.1699], ["Si", 0.1667, 0.1667, 0.1699], ["Si", 0.3333, 0.5, 0.1699], ["Si", 0.5, 0.8333, 0.1699], ["Si", 0.5, 0.3333, 0.1699], ["Si", 0.6667, 0.6667, 0.1699], ["Si", 0.8333, 0.0, 0.1699], ["Si", 0.6667, 0.1667, 0.1699], ["Si", 0.8333, 0.5, 0.1699], ["Si", 0.0, 0.8333, 0.1699], ["Si", 0.0, 0.3333, 0.1699], ["C", 1.0, 0.5, 0.1839], ["C", 0.1667, 0.8333, 0.1839], ["C", 0.0, 0.0, 0.1839], ["C", 0.1667, 0.3333, 0.1839], ["C", 0.3333, 0.6667, 0.1839], ["C", 0.3333, 0.1667, 0.1839], ["C", 0.5, 0.5, 0.1839], ["C", 0.6667, 0.8333, 0.1839], ["C", 0.5, 1.0, 0.1839], ["C", 0.6667, 0.3333, 0.1839], ["C", 0.8333, 0.6667, 0.1839], ["C", 0.8333, 0.1667, 0.1839], ["Si", 1.0, 0.5, 0.2265], ["Si", 0.1667, 0.8333, 0.2265], ["Si", 0.0, 0.0, 0.2265], ["Si", 0.1667, 0.3333, 0.2265], ["Si", 0.3333, 0.6667, 0.2265], ["Si", 0.3333, 0.1667, 0.2265], ["Si", 0.5, 0.5, 0.2265], ["Si", 0.6667, 0.8333, 0.2265], ["Si", 0.5, 1.0, 0.2265], ["Si", 0.6667, 0.3333, 0.2265], ["Si", 0.8333, 0.6667, 0.2265], ["Si", 0.8333, 0.1667, 0.2265], ["C", 0.1667, 0.6667, 0.2407], ["C", 0.3333, 0.0, 0.2407], ["C", 0.1667, 0.1667, 0.2407], ["C", 0.3333, 0.5, 0.2407], ["C", 0.5, 0.8333, 0.2407], ["C", 0.5, 0.3333, 0.2407], ["C", 0.6667, 0.6667, 0.2407], ["C", 0.8333, 0.0, 0.2407], ["C", 0.6667, 0.1667, 0.2407], ["C", 0.8333, 0.5, 0.2407], ["C", 0.0, 0.8333, 0.2407], ["C", 0.0, 0.3333, 0.2407], ["H", 0.1667, 0.6667, 0.2648], ["H", 0.3333, 0.0, 0.2648], ["H", 0.1667, 0.1667, 0.2648], ["H", 0.3333, 0.5, 0.2648], ["H", 0.5, 0.8333, 0.2648], ["H", 0.5, 0.3333, 0.2648], ["H", 0.6667, 0.6667, 0.2648], ["H", 0.8333, 0.0, 0.2648], ["H", 0.6667, 0.1667, 0.2648], ["H", 0.8333, 0.5, 0.2648], ["H", 0.0, 0.8333, 0.2648], ["H", 0.0, 0.3333, 0.2648], ["O", 0.8297, 0.1706, 0.652], ["O", 0.6412, 0.0693, 0.7057], ["O", 0.713, 0.5786, 0.7647], ["O", 0.0233, 0.5416, 0.6547], ["O", 0.6685, 0.3151, 0.9627], ["O", 0.597, 0.7798, 0.8347], ["La", 0.8028, 0.52, 0.6867], ["Al", 0.9906, 0.3234, 0.8556], ["O", 0.621, 0.3501, 0.7275], ["O", 0.9911, 0.4797, 0.8699], ["O", 0.0371, 0.7346, 0.6937], ["O", 0.7059, 0.8604, 0.9629], ["Al", 0.155, 0.5932, 0.8918], ["O", 0.348, 0.8356, 0.7589], ["O", 0.1726, 0.3344, 0.9643], ["O", 0.6541, 0.8105, 0.759], ["O", 0.9231, 0.858, 0.8418], ["Al", 0.6684, 0.0795, 0.8836], ["O", 0.0385, 0.1393, 0.7974], ["Al", 0.7554, 0.4425, 0.7553], ["La", 0.7733, 0.9847, 0.7993], ["O", 0.3227, 0.7915, 0.824], ["O", 0.4864, 0.4881, 0.6537], ["Al", 0.3153, 0.5033, 0.9452], ["La", 0.9636, 0.7659, 0.9278], ["Al", 0.4921, 0.8536, 0.6732], ["O", 0.1484, 0.3242, 0.8646], ["La", 0.1077, 0.7976, 0.8412], ["O", 0.648, 0.8346, 0.6538], ["O", 0.1728, 0.8425, 0.9611], ["Al", 0.1785, 0.0868, 0.7974], ["O", 0.0027, 0.0059, 0.9634], ["O", 0.8338, 0.1502, 0.861], ["O", 0.1227, 0.3853, 0.7571], ["O", 0.7079, 0.0403, 0.9189], ["O", 0.3307, 0.1832, 0.6538], ["O", 0.9304, 0.5188, 0.7393], ["O", 0.7675, 0.7165, 0.7077], ["O", 0.5351, 0.0681, 0.8038], ["La", 0.4653, 0.1397, 0.6944], ["La", 0.1035, 0.8127, 0.7436], ["Al", 0.3582, 0.76, 0.7252], ["O", 0.9594, 0.2955, 0.7072], ["O", 0.4541, 0.454, 0.8582], ["La", 0.3511, 0.9689, 0.9224], ["O", 0.8269, 0.9867, 0.7005], ["Al", 0.8793, 0.4387, 0.8169], ["O", 0.1779, 0.0452, 0.9117], ["O", 0.0026, 0.3725, 0.8168], ["O", 0.7966, 0.6292, 0.963], ["O", 0.7342, 0.3371, 0.8441], ["Al", 0.8174, 0.1498, 0.6896], ["Al", 0.4457, 0.7845, 0.8501], ["O", 0.4762, 0.5107, 0.9652], ["Al", 0.317, 0.4594, 0.8795], ["Al", 0.0474, 0.4473, 0.7297], ["O", 0.5162, 0.3444, 0.8078], ["Al", 0.3287, 0.3449, 0.6702], ["O", 0.9202, 0.6149, 0.8185], ["O", 0.8597, 0.8885, 0.9087], ["O", 0.7585, 0.3466, 0.787], ["O", 0.8149, 0.694, 0.652], ["O", 0.1551, 0.7565, 0.895], ["Al", 0.3698, 0.9165, 0.7945], ["O", 0.1811, 0.8482, 0.6497], ["Al", 0.7024, 0.1866, 0.9401], ["O", 0.9855, 0.965, 0.6555], ["La", 0.0243, 0.0629, 0.8742], ["O", 0.6538, 0.3236, 0.6548], ["La", 0.4347, 0.4088, 0.7549], ["O", 0.845, 0.1799, 0.9646], ["O", 0.3199, 0.1778, 0.9611], ["O", 0.8084, 0.0838, 0.755], ["La", 0.0564, 0.1391, 0.7323], ["O", 0.9447, 0.8847, 0.7575], ["Al", 0.153, 0.1494, 0.9419], ["O", 0.6123, 0.2095, 0.9004], ["O", 0.8588, 0.3326, 0.9174], ["O", 0.2462, 0.144, 0.8345], ["O", 0.5227, 0.7915, 0.7097], ["O", 0.334, 0.6972, 0.6536], ["Al", 0.1751, 0.6959, 0.6756], ["O", 0.2052, 0.9313, 0.795], ["Al", 0.768, 0.7456, 0.7471], ["La", 0.705, 0.6343, 0.842], ["O", 0.176, 0.3342, 0.6536], ["O", 0.7687, 0.5398, 0.8918], ["O", 0.2624, 0.1741, 0.7639], ["O", 0.1733, 0.0117, 0.7077], ["O", 0.5058, 0.0016, 0.6515], ["Al", 0.7922, 0.3875, 0.8855], ["O", 0.3011, 0.4082, 0.8032], ["O", 0.3188, 0.6269, 0.8723], ["O", 0.3369, 0.862, 0.6959], ["O", 0.3375, 0.6612, 0.9627], ["O", 0.3706, 0.4321, 0.9147], ["Al", 0.6813, 0.9466, 0.7296], ["O", 0.4997, 0.9379, 0.8732], ["O", 0.165, 0.4829, 0.919], ["O", 0.0065, 0.4795, 0.9641], ["O", 0.3274, 0.3287, 0.7088], ["Al", 0.8311, 0.9947, 0.937], ["Al", 0.3699, 0.3312, 0.8288], ["Al", 0.119, 0.3343, 0.7942], ["O", 0.1933, 0.6063, 0.7132], ["Al", 0.0974, 0.9082, 0.6758], ["O", 0.5255, 0.0342, 0.9613], ["La", 0.584, 0.4338, 0.9304], ["Al", 0.6075, 0.2492, 0.812], ["O", 0.0126, 0.1762, 0.923], ["Al", 0.0056, 0.3416, 0.9394], ["Al", 0.7924, 0.8316, 0.676]]}, "structure_after_r2scan": {"lattice_angstrom": [[9.228, 5.328, 0.0], [-9.228, 5.328, 0.0], [0.0, 0.0, 44.464]], "sites_fractional": [["Si", 0.0027, 0.5054, 0.6178], ["Si", 0.1688, 0.8356, 0.6132], ["Si", 0.9964, 0.9943, 0.6174], ["Si", 0.164, 0.3335, 0.6175], ["Si", 0.3325, 0.6697, 0.6164], ["Si", 0.3319, 0.1692, 0.6161], ["Si", 0.4967, 0.4989, 0.6171], ["Si", 0.6608, 0.833, 0.6158], ["Si", 0.4997, 0.0019, 0.6149], ["Si", 0.6611, 0.3289, 0.6177], ["Si", 0.8282, 0.6692, 0.6155], ["Si", 0.8315, 0.1673, 0.6163], ["C", 0.167, 0.6677, 0.6015], ["C", 0.3341, 0.0044, 0.6014], ["C", 0.1618, 0.1641, 0.6032], ["C", 0.3312, 0.5014, 0.6029], ["C", 0.498, 0.8341, 0.6016], ["C", 0.4987, 0.3339, 0.6022], ["C", 0.6616, 0.6668, 0.6021], ["C", 0.832, 0.9983, 0.6032], ["C", 0.6661, 0.1676, 0.6018], ["C", 0.8309, 0.5002, 0.6043], ["C", 0.9985, 0.8322, 0.6016], ["C", 0.9991, 0.336, 0.6033], ["Si", 0.1667, 0.666, 0.5594], ["Si", 0.334, 0.0016, 0.5593], ["Si", 0.1653, 0.1658, 0.5602], ["Si", 0.3329, 0.5004, 0.5602], ["Si", 0.4997, 0.833, 0.5594], ["Si", 0.4999, 0.3333, 0.5599], ["Si", 0.6651, 0.6663, 0.5597], ["Si", 0.8335, 0.9996, 0.5601], ["Si", 0.6666, 0.1672, 0.5597], ["Si", 0.8328, 0.4996, 0.5606], ["Si", 0.9995, 0.8333, 0.5593], ["Si", 0.0002, 0.3343, 0.5604], ["C", 0.1667, 0.5, 0.5457], ["C", 0.3333, 0.8333, 0.5457], ["C", 0.1667, 1.0, 0.5457], ["C", 0.3333, 0.3333, 0.5457], ["C", 0.5, 0.6667, 0.5457], ["C", 0.5, 0.1667, 0.5457], ["C", 0.6667, 0.5, 0.5457], ["C", 0.8333, 0.8333, 0.5457], ["C", 0.6667, 1.0, 0.5457], ["C", 0.8333, 0.3333, 0.5457], ["C", 0.0, 0.6667, 0.5457], ["C", 0.0, 0.1667, 0.5457], ["Si", 0.1667, 0.5, 0.5031], ["Si", 0.3333, 0.8333, 0.5031], ["Si", 0.1667, 1.0, 0.5031], ["Si", 0.3333, 0.3333, 0.5031], ["Si", 0.5, 0.6667, 0.5031], ["Si", 0.5, 0.1667, 0.5031], ["Si", 0.6667, 0.5, 0.5031], ["Si", 0.8333, 0.8333, 0.5031], ["Si", 0.6667, 1.0, 0.5031], ["Si", 0.8333, 0.3333, 0.5031], ["Si", 0.0, 0.6667, 0.5031], ["Si", 0.0, 0.1667, 0.5031], ["C", 0.1667, 0.6667, 0.4889], ["C", 0.3333, 0.0, 0.4889], ["C", 0.1667, 0.1667, 0.4889], ["C", 0.3333, 0.5, 0.4889], ["C", 0.5, 0.8333, 0.4889], ["C", 0.5, 0.3333, 0.4889], ["C", 0.6667, 0.6667, 0.4889], ["C", 0.8333, 0.0, 0.4889], ["C", 0.6667, 0.1667, 0.4889], ["C", 0.8333, 0.5, 0.4889], ["C", 0.0, 0.8333, 0.4889], ["C", 0.0, 0.3333, 0.4889], ["Si", 0.1667, 0.6667, 0.4464], ["Si", 0.3333, 0.0, 0.4464], ["Si", 0.1667, 0.1667, 0.4464], ["Si", 0.3333, 0.5, 0.4464], ["Si", 0.5, 0.8333, 0.4464], ["Si", 0.5, 0.3333, 0.4464], ["Si", 0.6667, 0.6667, 0.4464], ["Si", 0.8333, 0.0, 0.4464], ["Si", 0.6667, 0.1667, 0.4464], ["Si", 0.8333, 0.5, 0.4464], ["Si", 0.0, 0.8333, 0.4464], ["Si", 0.0, 0.3333, 0.4464], ["C", 1.0, 0.5, 0.4324], ["C", 0.1667, 0.8333, 0.4324], ["C", 0.0, 0.0, 0.4324], ["C", 0.1667, 0.3333, 0.4324], ["C", 0.3333, 0.6667, 0.4324], ["C", 0.3333, 0.1667, 0.4324], ["C", 0.5, 0.5, 0.4324], ["C", 0.6667, 0.8333, 0.4324], ["C", 0.5, 1.0, 0.4324], ["C", 0.6667, 0.3333, 0.4324], ["C", 0.8333, 0.6667, 0.4324], ["C", 0.8333, 0.1667, 0.4324], ["Si", 1.0, 0.5, 0.3898], ["Si", 0.1667, 0.8333, 0.3898], ["Si", 0.0, 0.0, 0.3898], ["Si", 0.1667, 0.3333, 0.3898], ["Si", 0.3333, 0.6667, 0.3898], ["Si", 0.3333, 0.1667, 0.3898], ["Si", 0.5, 0.5, 0.3898], ["Si", 0.6667, 0.8333, 0.3898], ["Si", 0.5, 1.0, 0.3898], ["Si", 0.6667, 0.3333, 0.3898], ["Si", 0.8333, 0.6667, 0.3898], ["Si", 0.8333, 0.1667, 0.3898], ["C", 0.1667, 0.6667, 0.3756], ["C", 0.3333, 0.0, 0.3756], ["C", 0.1667, 0.1667, 0.3756], ["C", 0.3333, 0.5, 0.3756], ["C", 0.5, 0.8333, 0.3756], ["C", 0.5, 0.3333, 0.3756], ["C", 0.6667, 0.6667, 0.3756], ["C", 0.8333, 0.0, 0.3756], ["C", 0.6667, 0.1667, 0.3756], ["C", 0.8333, 0.5, 0.3756], ["C", 0.0, 0.8333, 0.3756], ["C", 0.0, 0.3333, 0.3756], ["H", 0.1667, 0.6667, 0.3516], ["H", 0.3333, 0.0, 0.3516], ["H", 0.1667, 0.1667, 0.3516], ["H", 0.3333, 0.5, 0.3516], ["H", 0.5, 0.8333, 0.3516], ["H", 0.5, 0.3333, 0.3516], ["H", 0.6667, 0.6667, 0.3516], ["H", 0.8333, 0.0, 0.3516], ["H", 0.6667, 0.1667, 0.3516], ["H", 0.8333, 0.5, 0.3516], ["H", 0.0, 0.8333, 0.3516], ["H", 0.0, 0.3333, 0.3516], ["Si", 0.0031, 0.4973, 0.9995], ["Si", 0.1685, 0.8329, 0.9982], ["Si", 0.9991, 0.9975, 0.0012], ["Si", 0.1679, 0.3325, 0.0027], ["Si", 0.3356, 0.668, 0.9991], ["Si", 0.3337, 0.1684, 0.9987], ["Si", 0.498, 0.5034, 0.0016], ["Si", 0.6732, 0.8375, 0.9988], ["Si", 0.5058, 0.0042, 0.9986], ["Si", 0.6704, 0.3301, 1.0], ["Si", 0.8254, 0.6572, 0.9994], ["Si", 0.838, 0.1682, 0.0023], ["C", 0.1685, 0.6679, 0.0132], ["C", 0.3357, 0.0017, 0.0123], ["C", 0.1678, 0.1648, 0.0145], ["C", 0.3321, 0.5007, 0.0154], ["C", 0.5031, 0.8357, 0.0125], ["C", 0.5024, 0.3343, 0.0128], ["C", 0.6664, 0.6678, 0.0142], ["C", 0.8364, 0.0014, 0.0152], ["C", 0.6694, 0.166, 0.0147], ["C", 0.8349, 0.4973, 0.0138], ["C", 0.9978, 0.8285, 0.0126], ["C", 0.0028, 0.3331, 0.0156], ["Si", 0.167, 0.6671, 0.0559], ["Si", 0.3338, 0.0001, 0.0557], ["Si", 0.1669, 0.1661, 0.0569], ["Si", 0.3329, 0.5006, 0.0572], ["Si", 0.5005, 0.8339, 0.0557], ["Si", 0.5005, 0.3332, 0.0561], ["Si", 0.6667, 0.6672, 0.0565], ["Si", 0.8336, 0.0001, 0.057], ["Si", 0.6669, 0.1663, 0.0568], ["Si", 0.8336, 0.4995, 0.0563], ["Si", 0.9993, 0.8317, 0.056], ["Si", 0.0005, 0.3334, 0.0573], ["C", 0.1667, 0.5, 0.0707], ["C", 0.3333, 0.8333, 0.0707], ["C", 0.1667, 1.0, 0.0707], ["C", 0.3333, 0.3333, 0.0707], ["C", 0.5, 0.6667, 0.0707], ["C", 0.5, 0.1667, 0.0707], ["C", 0.6667, 0.5, 0.0707], ["C", 0.8333, 0.8333, 0.0707], ["C", 0.6667, 1.0, 0.0707], ["C", 0.8333, 0.3333, 0.0707], ["C", 0.0, 0.6667, 0.0707], ["C", 0.0, 0.1667, 0.0707], ["Si", 0.1667, 0.5, 0.1133], ["Si", 0.3333, 0.8333, 0.1133], ["Si", 0.1667, 1.0, 0.1133], ["Si", 0.3333, 0.3333, 0.1133], ["Si", 0.5, 0.6667, 0.1133], ["Si", 0.5, 0.1667, 0.1133], ["Si", 0.6667, 0.5, 0.1133], ["Si", 0.8333, 0.8333, 0.1133], ["Si", 0.6667, 1.0, 0.1133], ["Si", 0.8333, 0.3333, 0.1133], ["Si", 0.0, 0.6667, 0.1133], ["Si", 0.0, 0.1667, 0.1133], ["C", 0.1667, 0.6667, 0.1274], ["C", 0.3333, 0.0, 0.1274], ["C", 0.1667, 0.1667, 0.1274], ["C", 0.3333, 0.5, 0.1274], ["C", 0.5, 0.8333, 0.1274], ["C", 0.5, 0.3333, 0.1274], ["C", 0.6667, 0.6667, 0.1274], ["C", 0.8333, 0.0, 0.1274], ["C", 0.6667, 0.1667, 0.1274], ["C", 0.8333, 0.5, 0.1274], ["C", 0.0, 0.8333, 0.1274], ["C", 0.0, 0.3333, 0.1274], ["Si", 0.1667, 0.6667, 0.1699], ["Si", 0.3333, 0.0, 0.1699], ["Si", 0.1667, 0.1667, 0.1699], ["Si", 0.3333, 0.5, 0.1699], ["Si", 0.5, 0.8333, 0.1699], ["Si", 0.5, 0.3333, 0.1699], ["Si", 0.6667, 0.6667, 0.1699], ["Si", 0.8333, 0.0, 0.1699], ["Si", 0.6667, 0.1667, 0.1699], ["Si", 0.8333, 0.5, 0.1699], ["Si", 0.0, 0.8333, 0.1699], ["Si", 0.0, 0.3333, 0.1699], ["C", 1.0, 0.5, 0.1839], ["C", 0.1667, 0.8333, 0.1839], ["C", 0.0, 0.0, 0.1839], ["C", 0.1667, 0.3333, 0.1839], ["C", 0.3333, 0.6667, 0.1839], ["C", 0.3333, 0.1667, 0.1839], ["C", 0.5, 0.5, 0.1839], ["C", 0.6667, 0.8333, 0.1839], ["C", 0.5, 1.0, 0.1839], ["C", 0.6667, 0.3333, 0.1839], ["C", 0.8333, 0.6667, 0.1839], ["C", 0.8333, 0.1667, 0.1839], ["Si", 1.0, 0.5, 0.2265], ["Si", 0.1667, 0.8333, 0.2265], ["Si", 0.0, 0.0, 0.2265], ["Si", 0.1667, 0.3333, 0.2265], ["Si", 0.3333, 0.6667, 0.2265], ["Si", 0.3333, 0.1667, 0.2265], ["Si", 0.5, 0.5, 0.2265], ["Si", 0.6667, 0.8333, 0.2265], ["Si", 0.5, 1.0, 0.2265], ["Si", 0.6667, 0.3333, 0.2265], ["Si", 0.8333, 0.6667, 0.2265], ["Si", 0.8333, 0.1667, 0.2265], ["C", 0.1667, 0.6667, 0.2407], ["C", 0.3333, 0.0, 0.2407], ["C", 0.1667, 0.1667, 0.2407], ["C", 0.3333, 0.5, 0.2407], ["C", 0.5, 0.8333, 0.2407], ["C", 0.5, 0.3333, 0.2407], ["C", 0.6667, 0.6667, 0.2407], ["C", 0.8333, 0.0, 0.2407], ["C", 0.6667, 0.1667, 0.2407], ["C", 0.8333, 0.5, 0.2407], ["C", 0.0, 0.8333, 0.2407], ["C", 0.0, 0.3333, 0.2407], ["H", 0.1667, 0.6667, 0.2648], ["H", 0.3333, 0.0, 0.2648], ["H", 0.1667, 0.1667, 0.2648], ["H", 0.3333, 0.5, 0.2648], ["H", 0.5, 0.8333, 0.2648], ["H", 0.5, 0.3333, 0.2648], ["H", 0.6667, 0.6667, 0.2648], ["H", 0.8333, 0.0, 0.2648], ["H", 0.6667, 0.1667, 0.2648], ["H", 0.8333, 0.5, 0.2648], ["H", 0.0, 0.8333, 0.2648], ["H", 0.0, 0.3333, 0.2648], ["O", 0.8284, 0.1633, 0.652], ["O", 0.6289, 0.0347, 0.7021], ["O", 0.7083, 0.5564, 0.7639], ["O", 0.0225, 0.5343, 0.6545], ["O", 0.6687, 0.311, 0.9627], ["O", 0.6027, 0.7677, 0.835], ["La", 0.8021, 0.5068, 0.6863], ["Al", 0.993, 0.3135, 0.856], ["O", 0.6192, 0.3275, 0.7266], ["O", 0.9961, 0.4727, 0.8696], ["O", 0.035, 0.7225, 0.6938], ["O", 0.7044, 0.8588, 0.9633], ["Al", 0.1599, 0.5848, 0.892], ["O", 0.3467, 0.8153, 0.759], ["O", 0.1718, 0.3305, 0.9645], ["O", 0.6533, 0.7919, 0.7591], ["O", 0.93, 0.8309, 0.8474], ["Al", 0.6696, 0.0695, 0.8839], ["O", 0.0317, 0.1181, 0.7968], ["Al", 0.7519, 0.4205, 0.7546], ["La", 0.7572, 0.9791, 0.7986], ["O", 0.3281, 0.7756, 0.8236], ["O", 0.4858, 0.4854, 0.6537], ["Al", 0.3164, 0.4977, 0.9453], ["La", 0.9655, 0.7594, 0.9273], ["Al", 0.4981, 0.8577, 0.6749], ["O", 0.1511, 0.3137, 0.8643], ["La", 0.1091, 0.7722, 0.8411], ["O", 0.6478, 0.8301, 0.6539], ["O", 0.1725, 0.839, 0.9611], ["Al", 0.1748, 0.0679, 0.7974], ["O", 0.0019, 0.0042, 0.9638], ["O", 0.8359, 0.1403, 0.8615], ["O", 0.1196, 0.3667, 0.7568], ["O", 0.7088, 0.0344, 0.9194], ["O", 0.3304, 0.18, 0.6535], ["O", 0.9277, 0.4996, 0.7388], ["O", 0.7603, 0.6977, 0.7076], ["O", 0.5397, 0.049, 0.8035], ["La", 0.4546, 0.1272, 0.6935], ["La", 0.1039, 0.7948, 0.7436], ["Al", 0.3531, 0.7394, 0.7249], ["O", 0.9523, 0.2733, 0.7076], ["O", 0.4546, 0.4381, 0.8578], ["La", 0.3526, 0.9644, 0.9227], ["O", 0.824, 0.9673, 0.7009], ["Al", 0.8786, 0.4217, 0.8156], ["O", 0.1777, 0.0382, 0.9123], ["O", 0.0011, 0.3548, 0.8166], ["O", 0.7989, 0.6285, 0.9628], ["O", 0.7365, 0.3241, 0.8437], ["Al", 0.8129, 0.1286, 0.689], ["Al", 0.4506, 0.7726, 0.8502], ["O", 0.477, 0.5056, 0.9651], ["Al", 0.3201, 0.448, 0.879], ["Al", 0.0439, 0.4279, 0.7292], ["O", 0.5121, 0.3215, 0.8077], ["Al", 0.3292, 0.3412, 0.6701], ["O", 0.9223, 0.5984, 0.8158], ["O", 0.8605, 0.883, 0.9102], ["O", 0.755, 0.3253, 0.7864], ["O", 0.8149, 0.6856, 0.6522], ["O", 0.1611, 0.7485, 0.8952], ["Al", 0.3703, 0.8991, 0.7943], ["O", 0.1798, 0.8418, 0.65], ["Al", 0.7027, 0.1812, 0.9402], ["O", 0.9842, 0.9581, 0.6554], ["La", 0.0223, 0.0499, 0.8749], ["O", 0.6508, 0.3178, 0.6546], ["La", 0.4314, 0.3919, 0.7551], ["O", 0.8459, 0.1765, 0.9647], ["O", 0.3196, 0.1744, 0.9612], ["O", 0.7902, 0.0656, 0.7538], ["La", 0.0533, 0.1199, 0.7323], ["O", 0.9441, 0.8647, 0.7568], ["Al", 0.1527, 0.1444, 0.9422], ["O", 0.6123, 0.2004, 0.9005], ["O", 0.8599, 0.3258, 0.9171], ["O", 0.2414, 0.1265, 0.8343], ["O", 0.5157, 0.768, 0.7096], ["O", 0.335, 0.6948, 0.6538], ["Al", 0.1756, 0.687, 0.6752], ["O", 0.2072, 0.9156, 0.795], ["Al", 0.7659, 0.7261, 0.7471], ["La", 0.7077, 0.619, 0.8418], ["O", 0.1767, 0.3322, 0.6538], ["O", 0.7678, 0.5294, 0.8912], ["O", 0.2579, 0.1552, 0.7636], ["O", 0.1702, 0.9985, 0.7074], ["O", 0.498, 0.9954, 0.6514], ["Al", 0.7927, 0.3776, 0.8853], ["O", 0.2979, 0.3865, 0.8027], ["O", 0.323, 0.6161, 0.8724], ["O", 0.3332, 0.8489, 0.6971], ["O", 0.3383, 0.6559, 0.9627], ["O", 0.3725, 0.4262, 0.9147], ["Al", 0.6734, 0.921, 0.7291], ["O", 0.5037, 0.9268, 0.8728], ["O", 0.166, 0.4762, 0.9195], ["O", 0.005, 0.4754, 0.9639], ["O", 0.3301, 0.3171, 0.7085], ["Al", 0.8328, 0.9912, 0.938], ["Al", 0.3682, 0.3127, 0.8288], ["Al", 0.1155, 0.3141, 0.794], ["O", 0.188, 0.5886, 0.7126], ["Al", 0.0899, 0.8944, 0.6758], ["O", 0.5247, 0.0305, 0.9615], ["La", 0.586, 0.429, 0.9305], ["Al", 0.607, 0.2307, 0.8122], ["O", 0.0139, 0.1717, 0.923], ["Al", 0.0065, 0.3368, 0.9398], ["Al", 0.7839, 0.8129, 0.6759]]}, "definitions": "The barrier for holes is the channel's valence edge less the insulator's, and that for electrons is the insulator's conduction edge less the channel's. By our own rule, the glass's valence edge passes over one filled level for every 20 anions, which in oxides usually puts it 0.2 to 0.7 eV under the highest, and with nitrogen can put it further. Its conduction edge passes over up to as many empty levels that are spread over fewer than ten atoms.", "run_times": ["r²SCAN and HSE06 on the channel's crystal (8 atoms): 8 s on 16 vCPUs (Intel Xeon).", "melt, quench and vibrations of the glass with PET-MAD, 6 runs (110 atoms): 1,191 to 2,491 s each on 4 vCPUs (AMD EPYC, Intel Xeon).", "r²SCAN relaxation of the glass in the DFT code, 6 runs (110 atoms): 117 to 290 s each on 16 vCPUs (AMD EPYC).", "levels of the glass in the DFT code, once with HSE06 and twice with dielectric-dependent PBE0, 6 runs (110 atoms): 220 to 383 s each on 16 vCPUs (AMD EPYC, Intel Xeon).", "melt and quench of the insulator on the channel with PET-MAD, 10 runs (280 atoms): 1,206 to 1,524 s each on 16 vCPUs (AMD EPYC, Intel Xeon).", "r²SCAN relaxation of the stack in the DFT code, 10 runs (376 atoms): 154 to 512 s each on 16 vCPUs (AMD EPYC, Intel Xeon)."]}